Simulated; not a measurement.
{"material": "AlN with Mg on 16.7% of the cation sites and Ta on 8.33% of the cation sites, stress-free", "series": ["AlN with 8 Mg on cation sites and 4 X on cation sites, in a cell of 48 formula units, stress-free: the element X changes", "AlN with 2n Mg on cation sites and n Ta on cation sites, in a cell of 48 formula units, stress-free: the number n changes", "AlN with 8 X on cation sites and 4 Ta on cation sites, in a cell of 48 formula units, stress-free: the element X changes"], "method": "Plane-wave PAW DFT in our DFT code, with static nuclei, in a neutral periodic cell of 48 formula units, Al36Mg8Ta4N48. Structures were searched with the learned potential PET-MAD, which also proposed the steps, and relaxed on r²SCAN+rVV10's forces at the k-point (¼, ¼, ¼). Values in r²SCAN, PBEsol and LDA are each relaxed again in that functional, on its own lattice, and HSE06's are single points on the r²SCAN+rVV10 structures. Energies, gaps and charges are taken on four k-points that include Γ, after a search for lower electronic states, which also tries spin in the main method, and in the others if the gap is narrow. A gap is between the last filled and the first empty level there, a defect's included. The smooth cutoff is centred at 570 eV, or 510 eV in HSE06. The cell's size and c/a are free, and it keeps its hexagonal or cubic shape. The cations are in one fixed quasi-random arrangement. Coordinations are Hoppe's effective ones, with their weighted bond lengths. The layered structure is the wurtzite's own cell, relaxed with each column's mean buckling held at zero, so it needn't be a minimum. Rock salt and zinc blende have a quasi-random arrangement of their own. Two cells' levels are lined up by the mean electrostatic potential at their N atoms. There is no vibrational, surface or interface energy.", "known_errors": ["The checks against measurements give mean differences, for r²SCAN+rVV10 unless another method is named. Our marks were set beforehand. A value's is in brackets, and changes between compositions or stresses have to be within 50% of their size, with 80% going the right way.", "The lattice constant a, against AlScN and GaScN films: 0.8% off on 13 values (mark 1%); the changes are 31% off; 9 of 9 go the right way. This met our marks.", "The ratio c/a, against AlScN, AlBN, GaScN and ZnMgO films: 0.9% off on 20 values (mark 1.5%); the changes are 33% off; 12 of 12 go the right way. This met our marks.", "The HSE06 gap, against AlScN, AlBN, AlYN and ZnMgO films: 12% off on 13 values (mark 10%); the changes are 39% off; 7 of 8 go the right way. This missed our marks.", "The dopant's share past which rock salt is lower than wurtzite, against where it first appears in films: 33% off on 4 values (mark 25%). This missed our marks. It's 49% against 35 to 40% in AlScN, 37% against 58% in ZnMgO, and 19% against 30% in AlCrN.", "Other dopants weren't checked, nor the effects of vacancies or strain.", "VASP's r²SCAN+rVV10 differs by 1% on 7 energies (of 339 meV per formula unit on average).", "In undoped crystals, on 33 energies (of 350 meV per formula unit on average), the differences from the RPA are 3% for r²SCAN+rVV10, 5% for r²SCAN, 9% for PBEsol, 6% for LDA and 4% for HSE06.", "A doped cell's stress-free phases are searched twice, the second time harder. So a lower form may remain.", "Another quasi-random arrangement of the dopants changed 36 energies between phases by 5% on average, and 27 meV per formula unit at most."], "energy_over_the_wurtzite_phase_meV_per_formula_unit": {"layered hexagonal (held flat)": {"r²SCAN+rVV10": 121.9, "r²SCAN": 133.0, "PBEsol": 92.7, "LDA": 84.2, "HSE06": 122.6, "methods_agree_on_the_sign": "yes"}, "rock salt": {"r²SCAN+rVV10": 183.2, "r²SCAN": 226.9, "PBEsol": 105.7, "LDA": 87.0, "HSE06": 183.4, "methods_agree_on_the_sign": "yes"}, "zinc blende": {"r²SCAN+rVV10": 120.8, "r²SCAN": 120.7, "PBEsol": 112.0, "LDA": 115.1, "HSE06": 125.8, "methods_agree_on_the_sign": "yes"}}, "lowest_of_these": {"r²SCAN+rVV10": "wurtzite", "r²SCAN": "wurtzite", "PBEsol": "wurtzite", "LDA": "wurtzite", "HSE06": "wurtzite"}, "changes": {"from": "AlN, stress-free", "the layered hexagonal (held flat) phase's energy over the wurtzite phase's, in meV per formula unit": {"r²SCAN+rVV10": -95.5, "r²SCAN": -94.4, "PBEsol": -92.0, "LDA": -97.0, "HSE06": -93.3, "methods_agree_on_the_sign": "yes"}, "the rock salt phase's energy over the wurtzite phase's, in meV per formula unit": {"r²SCAN+rVV10": -117.7, "r²SCAN": -115.3, "PBEsol": -103.0, "LDA": -107.0, "HSE06": -107.0, "methods_agree_on_the_sign": "yes"}, "the zinc blende phase's energy over the wurtzite phase's, in meV per formula unit": {"r²SCAN+rVV10": 72.9, "r²SCAN": 72.4, "PBEsol": 67.5, "LDA": 70.0, "HSE06": 73.5, "methods_agree_on_the_sign": "yes"}, "the wurtzite phase's gap, in eV": {"r²SCAN+rVV10": -2.55, "r²SCAN": -2.55, "PBEsol": -2.12, "LDA": -2.45, "HSE06": -2.46, "methods_agree_on_the_sign": "yes"}, "the wurtzite phase's last filled and first empty levels, in eV": {"HSE06": [0.78, -1.69]}}, "phases": {"wurtzite": {"search": "PET-MAD relaxed 51 starts, of which 51 kept this phase, and r²SCAN+rVV10 refined 2.", "r²SCAN+rVV10": {"a_A": 3.18, "c_A": 5.024, "c_over_a": 1.58, "mean_u": 0.3846, "least_and_most_buckling_of_a_column_A": [0.39, 0.68], "volume_per_cation_site_A3": 21.99, "by_element": {"Al": {"coordination": 3.9, "bond_A": 1.894, "bader_charge_e": 2.5}, "Mg": {"coordination": 3.9, "bond_A": 2.046, "bader_charge_e": 1.7}, "Ta": {"coordination": 3.9, "bond_A": 1.943, "bader_charge_e": 2.5}, "N": {"coordination": 3.9, "bond_A": 1.917, "bader_charge_e": -2.36}}}, "r²SCAN": {"a_A": 3.184, "c_A": 5.033}, "PBEsol": {"a_A": 3.189, "c_A": 5.03}, "LDA": {"a_A": 3.163, "c_A": 4.986}, "gap_eV": {"r²SCAN+rVV10": 2.34, "r²SCAN": 2.35, "PBEsol": 1.99, "LDA": 1.97, "HSE06": 3.17}}, "layered hexagonal (held flat)": {"r²SCAN+rVV10": {"a_A": 3.368, "c_A": 4.186, "c_over_a": 1.243, "mean_u": 0.5, "least_and_most_buckling_of_a_column_A": [0.0, 0.0], "volume_per_cation_site_A3": 20.56, "by_element": {"Al": {"coordination": 4.6, "bond_A": 1.957, "bader_charge_e": 2.52}, "Mg": {"coordination": 4.8, "bond_A": 2.075, "bader_charge_e": 1.71}, "Ta": {"coordination": 4.8, "bond_A": 2.002, "bader_charge_e": 2.56}, "N": {"coordination": 4.6, "bond_A": 1.979, "bader_charge_e": -2.39}}}, "r²SCAN": {"a_A": 3.373, "c_A": 4.191}, "PBEsol": {"a_A": 3.379, "c_A": 4.19}, "LDA": {"a_A": 3.352, "c_A": 4.151}, "gap_eV": {"r²SCAN+rVV10": 1.25, "r²SCAN": 1.28, "PBEsol": 0.97, "LDA": 0.92, "HSE06": 2.01}, "last_filled_and_first_empty_levels'_shifts_from_the_wurtzite_phase_eV": {"HSE06": [0.62, -0.54]}}, "rock salt": {"search": "PET-MAD relaxed 51 starts, of which 51 kept this phase, and r²SCAN+rVV10 refined 2.", "r²SCAN+rVV10": {"a_A": 4.127, "volume_per_cation_site_A3": 17.57, "by_element": {"Al": {"coordination": 5.8, "bond_A": 2.036, "bader_charge_e": 2.54}, "Ta": {"coordination": 5.8, "bond_A": 2.063, "bader_charge_e": 2.64}, "Mg": {"coordination": 5.9, "bond_A": 2.131, "bader_charge_e": 1.71}, "N": {"coordination": 5.8, "bond_A": 2.053, "bader_charge_e": -2.41}}}, "r²SCAN": {"a_A": 4.133}, "PBEsol": {"a_A": 4.136}, "LDA": {"a_A": 4.1}, "gap_eV": {"r²SCAN+rVV10": 1.5, "r²SCAN": 1.53, "PBEsol": 1.11, "LDA": 1.04, "HSE06": 2.22}, "last_filled_and_first_empty_levels'_shifts_from_the_wurtzite_phase_eV": {"HSE06": [0.28, -0.66]}}, "zinc blende": {"search": "PET-MAD relaxed 51 starts, of which 51 kept this phase, and r²SCAN+rVV10 refined 2.", "r²SCAN+rVV10": {"a_A": 4.459, "volume_per_cation_site_A3": 22.17, "by_element": {"Al": {"coordination": 3.9, "bond_A": 1.895, "bader_charge_e": 2.49}, "Ta": {"coordination": 3.9, "bond_A": 1.939, "bader_charge_e": 2.47}, "Mg": {"coordination": 3.8, "bond_A": 2.046, "bader_charge_e": 1.69}, "N": {"coordination": 3.8, "bond_A": 1.917, "bader_charge_e": -2.35}}}, "r²SCAN": {"a_A": 4.466}, "PBEsol": {"a_A": 4.469}, "LDA": {"a_A": 4.433}, "gap_eV": {"r²SCAN+rVV10": 1.01, "r²SCAN": 1.04, "PBEsol": 0.74, "LDA": 0.69, "HSE06": 1.75}, "last_filled_and_first_empty_levels'_shifts_from_the_wurtzite_phase_eV": {"HSE06": [0.53, -0.89]}}}, "r²SCAN+rVV10_structure_of_the_wurtzite_phase": {"cell_A": [[9.539, 0.0, 0.0], [0.0, 11.015, 0.0], [0.0, 0.0, 10.047]], "fractional_positions": {"Al": "0.9994 0.0013 0.9975; 0.1609 0.2504 0.0002; 0.9970 0.1648 0.2476; 0.1570 0.4114 0.2516; 0.9975 0.0016 0.5003; 0.1582 0.2528 0.4930; 0.9922 0.1669 0.7523; 0.1562 0.4177 0.7551; 0.9974 0.4999 0.0005; 0.0019 0.6616 0.2545; 0.1629 0.9250 0.2562; 0.9955 0.4960 0.5023; 0.1561 0.7551 0.4984; 0.9918 0.6626 0.7516; 0.1590 0.9224 0.7564; 0.3322 0.1697 0.2592; 0.5032 0.4074 0.2550; 0.5056 0.2494 0.4909; 0.3336 0.4915 0.9996; 0.5062 0.7532 0.9901; 0.5027 0.9304 0.2579; 0.5066 0.7549 0.5008; 0.5069 0.9194 0.7527; 0.8308 0.2468 0.9994; 0.6696 0.1631 0.2520; 0.6714 0.9993 0.4997; 0.8337 0.2501 0.4996; 0.6744 0.1643 0.7507; 0.8341 0.4155 0.7512; 0.6673 0.4983 0.9938; 0.8401 0.7520 0.9910; 0.8360 0.9248 0.2524; 0.6731 0.4926 0.5070; 0.8394 0.7542 0.5032; 0.6773 0.6652 0.7537; 0.8358 0.9184 0.7527", "Mg": "0.1549 0.7554 0.9961; 0.3329 0.9997 0.0016; 0.5059 0.2507 0.0024; 0.3322 0.9984 0.4877; 0.5071 0.4153 0.7543; 0.3311 0.4899 0.4964; 0.6698 0.0002 0.9973; 0.8388 0.4098 0.2490", "Ta": "0.3310 0.1665 0.7384; 0.3297 0.6674 0.2496; 0.3322 0.6678 0.7525; 0.6716 0.6692 0.2447", "N": "0.0005 0.9999 0.1903; 0.1656 0.2483 0.1904; 0.9975 0.1647 0.4389; 0.1505 0.4132 0.4364; 0.9982 0.0037 0.6892; 0.1558 0.2552 0.6872; 0.9993 0.1690 0.9402; 0.1641 0.4167 0.9437; 0.0108 0.5071 0.1869; 0.1636 0.7528 0.2044; 0.9975 0.6640 0.4438; 0.1502 0.9120 0.4413; 0.9990 0.5002 0.6927; 0.1596 0.7516 0.6920; 0.9888 0.6577 0.9355; 0.1560 0.9243 0.9365; 0.3324 0.0022 0.2134; 0.5005 0.2455 0.2085; 0.3295 0.1816 0.4492; 0.5150 0.4149 0.4414; 0.3332 0.9924 0.6982; 0.5064 0.2396 0.6833; 0.3221 0.1773 0.9264; 0.5005 0.4281 0.9545; 0.3312 0.4957 0.1983; 0.4984 0.7570 0.1875; 0.3339 0.6789 0.4419; 0.5151 0.9099 0.4422; 0.3186 0.5044 0.7011; 0.5078 0.7465 0.6891; 0.3403 0.6607 0.9461; 0.5000 0.9056 0.9329; 0.6686 0.9974 0.2034; 0.8328 0.2367 0.1870; 0.6710 0.1637 0.4437; 0.8336 0.4153 0.4519; 0.6705 0.9977 0.6899; 0.8347 0.2512 0.6893; 0.6771 0.1712 0.9309; 0.8337 0.4158 0.9442; 0.6577 0.5060 0.1892; 0.8428 0.7519 0.1899; 0.6700 0.6655 0.4390; 0.8357 0.9149 0.4419; 0.6797 0.5079 0.6926; 0.8342 0.7523 0.6901; 0.6708 0.6678 0.9470; 0.8458 0.9105 0.9376"}}, "run_times": ["one phase's search with PET-MAD, and its r²SCAN+rVV10 relaxations in our DFT code, 6 runs (96 atoms): 158 to 250 s each on 8 vCPUs (AMD EPYC, Intel Xeon).", "one route's r²SCAN+rVV10 relaxations and elastic bands in our DFT code, with starts and steps from PET-MAD (96 atoms): 648 s on 8 vCPUs (AMD EPYC).", "r²SCAN+rVV10 single points in our DFT code, with a search for lower electronic states and Bader charges (96 atoms): 746 s on 8 vCPUs (Intel Xeon).", "the phases, bands and saddle relaxed again in r²SCAN, in our DFT code, with steps from PET-MAD (96 atoms): 511 s on 8 vCPUs (Intel Xeon).", "r²SCAN single points in our DFT code, with a search for lower electronic states (96 atoms): 379 s on 8 vCPUs (Intel Xeon).", "the phases, bands and saddle relaxed again in PBEsol, in our DFT code, with steps from PET-MAD (96 atoms): 622 s on 8 vCPUs (Intel Xeon).", "PBEsol single points in our DFT code, with a search for lower electronic states (96 atoms): 67 s on 8 vCPUs (Intel Xeon).", "the phases, bands and saddle relaxed again in LDA, in our DFT code, with steps from PET-MAD (96 atoms): 846 s on 8 vCPUs (Intel Xeon).", "LDA single points in our DFT code, with a search for lower electronic states (96 atoms): 127 s on 8 vCPUs (AMD EPYC).", "HSE06 single points in our DFT code, with a search for lower electronic states (96 atoms): 2,779 s on 16 vCPUs (Intel Xeon)."]}